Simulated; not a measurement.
{"material": "amorphous Ti₀.₈Si₀.₂O₂ on GaN", "family": "amorphous insulators on GaN and silicon carbide", "design": {"channel": "GaN", "host": "Ti", "guest": "Si", "share": 0.2, "nitrogen": 0}, "what": "one periodic stack of amorphous Ti₀.₈Si₀.₂O₂ and GaN(0001), with two interfaces", "formula": "Ga120Ti28H18N120O79Si7", "method": "Quenched from the melt with the learned potential PET-MAD, and partly relaxed in r²SCAN with the channel's inner planes held. The barriers use this stack's line-up, HSE06 edges for the channel, and dielectric-dependent PBE0 edges for the vibrating glass. The channel is two mirrored halves, whose backs are capped with hydrogen and face each other across a gap.", "check_against_measurements": {"summary": "Barriers for holes were compared with 18 photoemission values from three groups, mostly of simple oxides on GaN. A change of insulator within one group's values was 0.63 eV off, against 1.03 eV for predicting no change, but among the metal oxides alone it was hardly better than predicting no change. Barriers for electrons failed the same check (1.6 eV off, no better than no change), and oxynitrides, the interface's own dipole and the other properties are unchecked.", "properties": {"barrier for holes": {"bar": "missed, with an error in a change of 0.63 eV, where 0.5 was allowed and predicting no change gives 1.03", "least_change_taken_as_resolved": "0.65 eV"}}, "failed": {"barrier for electrons": "an error in a change of 1.63 eV, against a bar of 0.50 and 1.60 for predicting no change"}}, "caveats": ["The hybrid's gaps of these glasses can miss those of real films by about 2 eV either way. Silica's is 9.9 eV against a measured 8.9 (Afanas'ev and Stesmans, 2000), and MgO's barriers on GaN are 2.3 eV for holes and 0.1 for electrons, against a measured 1.2 and 2.8 (Supardan and colleagues, 2019)."], "caution": "Some of these results are doubtful; see the notes after them.", "against_photoemission": "This very pair wasn't compared. In the check's TiO₂ on GaN, the insulator's conduction edge over the channel's valence edge is 0.53 eV above one group's measured value, and the barrier for holes is 0.34 eV above one group's measured value. This design may miss by another amount.", "quench_ps": 13.8, "barriers_ev": {"electrons": 0.541, "holes": 1.559}, "r2scan_gap_at_one_k_point_ev": 2.186, "largest_force_left_ev_angstrom": 0.032, "structure_from_learned_potential": {"lattice_angstrom": [[9.567, 5.524, 0.0], [-9.567, 5.524, 0.0], [0.0, 0.0, 46.055]], "sites_fractional": [["Ga", 0.9958, 0.4989, 0.6085], ["Ga", 0.167, 0.8304, 0.6112], ["Ga", 0.9976, 0.9998, 0.6085], ["Ga", 0.1678, 0.3328, 0.6063], ["Ga", 0.3263, 0.6608, 0.6105], ["Ga", 0.3312, 0.1624, 0.6083], ["Ga", 0.4986, 0.5008, 0.6083], ["Ga", 0.6659, 0.8312, 0.6096], ["Ga", 0.5016, 0.0001, 0.6086], ["Ga", 0.6656, 0.3317, 0.6083], ["Ga", 0.8321, 0.6668, 0.6096], ["Ga", 0.8295, 0.1663, 0.6081], ["N", 0.1645, 0.6646, 0.5953], ["N", 0.332, 0.9947, 0.5954], ["N", 0.1662, 0.165, 0.5943], ["N", 0.3319, 0.5001, 0.5943], ["N", 0.4956, 0.8272, 0.5969], ["N", 0.4981, 0.3325, 0.5958], ["N", 0.6662, 0.6653, 0.5949], ["N", 0.8294, 0.9987, 0.5948], ["N", 0.6662, 0.1675, 0.5937], ["N", 0.8305, 0.5005, 0.5947], ["N", 0.0011, 0.8334, 0.5967], ["N", 0.9998, 0.3338, 0.595], ["Ga", 0.1668, 0.6667, 0.5531], ["Ga", 0.3329, 0.9985, 0.5531], ["Ga", 0.1667, 0.1662, 0.5523], ["Ga", 0.3334, 0.5008, 0.5524], ["Ga", 0.4993, 0.832, 0.5536], ["Ga", 0.4999, 0.3333, 0.553], ["Ga", 0.667, 0.6667, 0.5528], ["Ga", 0.8326, 0.9997, 0.5528], ["Ga", 0.6668, 0.1669, 0.5522], ["Ga", 0.833, 0.5003, 0.5527], ["Ga", 0.0006, 0.833, 0.5535], ["Ga", 0.9997, 0.3336, 0.5526], ["N", 0.0, 0.5, 0.5389], ["N", 0.1667, 0.8333, 0.5389], ["N", 0.0, 0.0, 0.5389], ["N", 0.1667, 0.3333, 0.5389], ["N", 0.3333, 0.6667, 0.5389], ["N", 0.3333, 0.1667, 0.5389], ["N", 0.5, 0.5, 0.5389], ["N", 0.6667, 0.8333, 0.5389], ["N", 0.5, 0.0, 0.5389], ["N", 0.6667, 0.3333, 0.5389], ["N", 0.8333, 0.6667, 0.5389], ["N", 0.8333, 0.1667, 0.5389], ["Ga", 0.0, 0.5, 0.4964], ["Ga", 0.1667, 0.8333, 0.4964], ["Ga", 0.0, 0.0, 0.4964], ["Ga", 0.1667, 0.3333, 0.4964], ["Ga", 0.3333, 0.6667, 0.4964], ["Ga", 0.3333, 0.1667, 0.4964], ["Ga", 0.5, 0.5, 0.4964], ["Ga", 0.6667, 0.8333, 0.4964], ["Ga", 0.5, 0.0, 0.4964], ["Ga", 0.6667, 0.3333, 0.4964], ["Ga", 0.8333, 0.6667, 0.4964], ["Ga", 0.8333, 0.1667, 0.4964], ["N", 0.1667, 0.6667, 0.4825], ["N", 0.3333, 1.0, 0.4825], ["N", 0.1667, 0.1667, 0.4825], ["N", 0.3333, 0.5, 0.4825], ["N", 0.5, 0.8333, 0.4825], ["N", 0.5, 0.3333, 0.4825], ["N", 0.6667, 0.6667, 0.4825], ["N", 0.8333, 1.0, 0.4825], ["N", 0.6667, 0.1667, 0.4825], ["N", 0.8333, 0.5, 0.4825], ["N", 0.0, 0.8333, 0.4825], ["N", 1.0, 0.3333, 0.4825], ["Ga", 0.1667, 0.6667, 0.44], ["Ga", 0.3333, 1.0, 0.44], ["Ga", 0.1667, 0.1667, 0.44], ["Ga", 0.3333, 0.5, 0.44], ["Ga", 0.5, 0.8333, 0.44], ["Ga", 0.5, 0.3333, 0.44], ["Ga", 0.6667, 0.6667, 0.44], ["Ga", 0.8333, 1.0, 0.44], ["Ga", 0.6667, 0.1667, 0.44], ["Ga", 0.8333, 0.5, 0.44], ["Ga", 0.0, 0.8333, 0.44], ["Ga", 1.0, 0.3333, 0.44], ["N", 0.0, 0.5, 0.4261], ["N", 0.1667, 0.8333, 0.4261], ["N", 0.0, 0.0, 0.4261], ["N", 0.1667, 0.3333, 0.4261], ["N", 0.3333, 0.6667, 0.4261], ["N", 0.3333, 0.1667, 0.4261], ["N", 0.5, 0.5, 0.4261], ["N", 0.6667, 0.8333, 0.4261], ["N", 0.5, 0.0, 0.4261], ["N", 0.6667, 0.3333, 0.4261], ["N", 0.8333, 0.6667, 0.4261], ["N", 0.8333, 0.1667, 0.4261], ["Ga", 0.0, 0.5, 0.3836], ["Ga", 0.1667, 0.8333, 0.3836], ["Ga", 0.0, 0.0, 0.3836], ["Ga", 0.1667, 0.3333, 0.3836], ["Ga", 0.3333, 0.6667, 0.3836], ["Ga", 0.3333, 0.1667, 0.3836], ["Ga", 0.5, 0.5, 0.3836], ["Ga", 0.6667, 0.8333, 0.3836], ["Ga", 0.5, 0.0, 0.3836], ["Ga", 0.6667, 0.3333, 0.3836], ["Ga", 0.8333, 0.6667, 0.3836], ["Ga", 0.8333, 0.1667, 0.3836], ["N", 0.1667, 0.6667, 0.3697], ["N", 0.3333, 1.0, 0.3697], ["N", 0.1667, 0.1667, 0.3697], ["N", 0.3333, 0.5, 0.3697], ["N", 0.5, 0.8333, 0.3697], ["N", 0.5, 0.3333, 0.3697], ["N", 0.6667, 0.6667, 0.3697], ["N", 0.8333, 1.0, 0.3697], ["N", 0.6667, 0.1667, 0.3697], ["N", 0.8333, 0.5, 0.3697], ["N", 0.0, 0.8333, 0.3697], ["N", 1.0, 0.3333, 0.3697], ["H", 0.3333, 1.0, 0.3476], ["H", 0.1667, 0.1667, 0.3476], ["H", 0.3333, 0.5, 0.3476], ["H", 0.5, 0.8333, 0.3476], ["H", 0.6667, 0.6667, 0.3476], ["H", 0.6667, 0.1667, 0.3476], ["H", 0.8333, 0.5, 0.3476], ["H", 0.0, 0.8333, 0.3476], ["H", 1.0, 0.3333, 0.3476], ["Ga", 0.0101, 0.5036, 0.9982], ["Ga", 0.1665, 0.8376, 0.0013], ["Ga", 0.9969, 0.9954, 0.0], ["Ga", 0.1885, 0.339, 0.9989], ["Ga", 0.3382, 0.6783, 0.0017], ["Ga", 0.3392, 0.1858, 0.9953], ["Ga", 0.4845, 0.4884, 0.9994], ["Ga", 0.6644, 0.8267, 0.0012], ["Ga", 0.4969, 0.0095, 0.0048], ["Ga", 0.6674, 0.3468, 0.9993], ["Ga", 0.8343, 0.6678, 0.0018], ["Ga", 0.8337, 0.1594, 0.9979], ["N", 0.1678, 0.6699, 0.0151], ["N", 0.3306, 0.006, 0.0144], ["N", 0.1636, 0.1608, 0.0131], ["N", 0.3354, 0.5148, 0.0158], ["N", 0.5052, 0.8448, 0.0145], ["N", 0.5035, 0.3354, 0.0154], ["N", 0.6607, 0.657, 0.0142], ["N", 0.8299, 0.9946, 0.0143], ["N", 0.6714, 0.1755, 0.0117], ["N", 0.8407, 0.5, 0.0127], ["N", 0.9994, 0.8332, 0.0151], ["N", 0.0063, 0.3306, 0.01], ["Ga", 0.1666, 0.6668, 0.0565], ["Ga", 0.3318, 0.0013, 0.0564], ["Ga", 0.1671, 0.1655, 0.0554], ["Ga", 0.3339, 0.5016, 0.057], ["Ga", 0.5005, 0.8339, 0.057], ["Ga", 0.4997, 0.3329, 0.0565], ["Ga", 0.665, 0.6641, 0.0562], ["Ga", 0.8334, 0.9993, 0.0563], ["Ga", 0.6686, 0.1692, 0.0559], ["Ga", 0.8346, 0.4996, 0.0558], ["Ga", 0.0003, 0.8338, 0.0568], ["Ga", 0.0018, 0.3332, 0.0546], ["N", 0.0, 0.5, 0.0703], ["N", 0.1667, 0.8333, 0.0703], ["N", 0.0, 0.0, 0.0703], ["N", 0.1667, 0.3333, 0.0703], ["N", 0.3333, 0.6667, 0.0703], ["N", 0.3333, 0.1667, 0.0703], ["N", 0.5, 0.5, 0.0703], ["N", 0.6667, 0.8333, 0.0703], ["N", 0.5, 0.0, 0.0703], ["N", 0.6667, 0.3333, 0.0703], ["N", 0.8333, 0.6667, 0.0703], ["N", 0.8333, 0.1667, 0.0703], ["Ga", 0.0, 0.5, 0.1128], ["Ga", 0.1667, 0.8333, 0.1128], ["Ga", 0.0, 0.0, 0.1128], ["Ga", 0.1667, 0.3333, 0.1128], ["Ga", 0.3333, 0.6667, 0.1128], ["Ga", 0.3333, 0.1667, 0.1128], ["Ga", 0.5, 0.5, 0.1128], ["Ga", 0.6667, 0.8333, 0.1128], ["Ga", 0.5, 0.0, 0.1128], ["Ga", 0.6667, 0.3333, 0.1128], ["Ga", 0.8333, 0.6667, 0.1128], ["Ga", 0.8333, 0.1667, 0.1128], ["N", 0.1667, 0.6667, 0.1267], ["N", 0.3333, 1.0, 0.1267], ["N", 0.1667, 0.1667, 0.1267], ["N", 0.3333, 0.5, 0.1267], ["N", 0.5, 0.8333, 0.1267], ["N", 0.5, 0.3333, 0.1267], ["N", 0.6667, 0.6667, 0.1267], ["N", 0.8333, 1.0, 0.1267], ["N", 0.6667, 0.1667, 0.1267], ["N", 0.8333, 0.5, 0.1267], ["N", 0.0, 0.8333, 0.1267], ["N", 1.0, 0.3333, 0.1267], ["Ga", 0.1667, 0.6667, 0.1692], ["Ga", 0.3333, 1.0, 0.1692], ["Ga", 0.1667, 0.1667, 0.1692], ["Ga", 0.3333, 0.5, 0.1692], ["Ga", 0.5, 0.8333, 0.1692], ["Ga", 0.5, 0.3333, 0.1692], ["Ga", 0.6667, 0.6667, 0.1692], ["Ga", 0.8333, 1.0, 0.1692], ["Ga", 0.6667, 0.1667, 0.1692], ["Ga", 0.8333, 0.5, 0.1692], ["Ga", 0.0, 0.8333, 0.1692], ["Ga", 1.0, 0.3333, 0.1692], ["N", 0.0, 0.5, 0.1831], ["N", 0.1667, 0.8333, 0.1831], ["N", 0.0, 0.0, 0.1831], ["N", 0.1667, 0.3333, 0.1831], ["N", 0.3333, 0.6667, 0.1831], ["N", 0.3333, 0.1667, 0.1831], ["N", 0.5, 0.5, 0.1831], ["N", 0.6667, 0.8333, 0.1831], ["N", 0.5, 0.0, 0.1831], ["N", 0.6667, 0.3333, 0.1831], ["N", 0.8333, 0.6667, 0.1831], ["N", 0.8333, 0.1667, 0.1831], ["Ga", 0.0, 0.5, 0.2256], ["Ga", 0.1667, 0.8333, 0.2256], ["Ga", 0.0, 0.0, 0.2256], ["Ga", 0.1667, 0.3333, 0.2256], ["Ga", 0.3333, 0.6667, 0.2256], ["Ga", 0.3333, 0.1667, 0.2256], ["Ga", 0.5, 0.5, 0.2256], ["Ga", 0.6667, 0.8333, 0.2256], ["Ga", 0.5, 0.0, 0.2256], ["Ga", 0.6667, 0.3333, 0.2256], ["Ga", 0.8333, 0.6667, 0.2256], ["Ga", 0.8333, 0.1667, 0.2256], ["N", 0.1667, 0.6667, 0.2395], ["N", 0.3333, 1.0, 0.2395], ["N", 0.1667, 0.1667, 0.2395], ["N", 0.3333, 0.5, 0.2395], ["N", 0.5, 0.8333, 0.2395], ["N", 0.5, 0.3333, 0.2395], ["N", 0.6667, 0.6667, 0.2395], ["N", 0.8333, 1.0, 0.2395], ["N", 0.6667, 0.1667, 0.2395], ["N", 0.8333, 0.5, 0.2395], ["N", 0.0, 0.8333, 0.2395], ["N", 1.0, 0.3333, 0.2395], ["H", 0.3333, 1.0, 0.2616], ["H", 0.1667, 0.1667, 0.2616], ["H", 0.3333, 0.5, 0.2616], ["H", 0.5, 0.8333, 0.2616], ["H", 0.6667, 0.6667, 0.2616], ["H", 0.6667, 0.1667, 0.2616], ["H", 0.8333, 0.5, 0.2616], ["H", 0.0, 0.8333, 0.2616], ["H", 1.0, 0.3333, 0.2616], ["O", 0.6294, 0.4134, 0.9591], ["Ti", 0.8437, 0.6765, 0.7655], ["Ti", 0.8141, 0.4913, 0.6704], ["O", 0.9578, 0.6703, 0.7964], ["Ti", 0.0241, 0.5063, 0.9094], ["O", 0.6898, 0.8168, 0.6487], ["Ti", 0.8923, 0.923, 0.9266], ["O", 0.7111, 0.047, 0.6966], ["O", 0.8392, 0.2163, 0.7407], ["O", 0.7254, 0.9464, 0.7539], ["O", 0.9285, 0.2025, 0.8591], ["O", 0.8189, 0.6555, 0.6502], ["O", 0.9734, 0.9675, 0.9607], ["Si", 0.3639, 0.9589, 0.7731], ["Ti", 0.8985, 0.9969, 0.7862], ["O", 0.0371, 0.3476, 0.9078], ["O", 0.5081, 0.9959, 0.7572], ["O", 0.668, 0.646, 0.7483], ["Si", 0.4597, 0.2692, 0.877], ["O", 0.6595, 0.2494, 0.777], ["O", 0.5671, 0.6624, 0.8615], ["Ti", 0.9392, 0.4353, 0.7208], ["O", 0.1773, 0.8242, 0.9622], ["Si", 0.7009, 0.1014, 0.936], ["O", 0.7045, 0.844, 0.9106], ["O", 0.174, 0.3275, 0.6482], ["O", 0.9881, 0.7945, 0.7439], ["O", 0.8532, 0.1893, 0.6482], ["O", 0.0956, 0.8249, 0.8439], ["Ti", 0.7345, 0.4708, 0.8318], ["O", 0.9953, 0.0281, 0.6476], ["O", 0.0248, 0.0151, 0.8116], ["Ti", 0.1609, 0.7083, 0.8532], ["O", 0.3819, 0.1136, 0.8638], ["O", 0.8613, 0.887, 0.8553], ["O", 0.1876, 0.0297, 0.7046], ["O", 0.3223, 0.1325, 0.6471], ["O", 0.0874, 0.459, 0.701], ["O", 0.2764, 0.0316, 0.7608], ["Si", 0.1957, 0.6998, 0.9497], ["O", 0.8445, 0.674, 0.9625], ["O", 0.4049, 0.3298, 0.6912], ["Si", 0.5426, 0.2574, 0.9432], ["O", 0.5059, 0.1353, 0.6939], ["O", 0.4352, 0.6897, 0.7467], ["O", 0.816, 0.4951, 0.7504], ["O", 0.3691, 0.3473, 0.8785], ["O", 0.0316, 0.5518, 0.8715], ["O", 0.7936, 0.3388, 0.6957], ["Ti", 0.3538, 0.1462, 0.6844], ["O", 0.3462, 0.8315, 0.8605], ["Ti", 0.1336, 0.6521, 0.6735], ["Ti", 0.3234, 0.4829, 0.6681], ["Ti", 0.6978, 0.1134, 0.7654], ["O", 0.5558, 0.0288, 0.6463], ["Ti", 0.0022, 0.1777, 0.6627], ["O", 0.4141, 0.1485, 0.9626], ["O", 0.5602, 0.6643, 0.6989], ["O", 0.8029, 0.866, 0.7066], ["O", 0.8282, 0.3733, 0.8286], ["O", 0.9669, 0.5987, 0.6982], ["O", 0.8538, 0.4856, 0.9178], ["O", 0.5132, 0.2634, 0.9094], ["Ti", 0.7722, 0.5782, 0.9311], ["O", 0.0068, 0.1668, 0.7009], ["O", 0.2509, 0.7924, 0.7698], ["O", 0.5929, 0.3627, 0.8553], ["Ti", 0.6148, 0.7636, 0.7349], ["Ti", 0.437, 0.0047, 0.8453], ["O", 0.2627, 0.7218, 0.7048], ["Ti", 0.8035, 0.1993, 0.8339], ["Si", 0.9364, 0.1938, 0.8944], ["Ti", 0.4654, 0.5343, 0.8886], ["O", 0.0032, 0.0524, 0.7526], ["O", 0.8107, 0.1099, 0.7989], ["Ti", 0.9456, 0.8309, 0.8286], ["O", 0.5378, 0.3669, 0.7442], ["O", 0.6282, 0.0888, 0.8459], ["Ti", 0.1198, 0.9828, 0.7399], ["O", 0.6853, 0.3318, 0.6484], ["O", 0.3436, 0.7128, 0.9613], ["O", 0.5527, 0.9555, 0.9341], ["O", 0.4731, 0.518, 0.6475], ["O", 0.0655, 0.5412, 0.959], ["O", 0.8238, 0.804, 0.7923], ["O", 0.8059, 0.0969, 0.9598], ["Ti", 0.8426, 0.0516, 0.719], ["O", 0.0916, 0.5231, 0.7544], ["O", 0.7764, 0.1428, 0.9047], ["Ti", 0.7266, 0.7328, 0.6764], ["Ti", 0.5269, 0.4728, 0.7139], ["O", 0.9807, 0.0813, 0.905], ["Ti", 0.7436, 0.7415, 0.8778], ["Ti", 0.259, 0.5941, 0.7283], ["O", 0.324, 0.4856, 0.7088], ["Ti", 0.5289, 0.7788, 0.9339], ["O", 0.1668, 0.6239, 0.8191], ["O", 0.8831, 0.7649, 0.9088], ["O", 0.6097, 0.7531, 0.9643], ["O", 0.1707, 0.7958, 0.6507], ["O", 0.3353, 0.3549, 0.9744], ["O", 0.393, 0.9942, 0.8075], ["Si", 0.6627, 0.3886, 0.7657], ["O", 0.1813, 0.6838, 0.9149], ["O", 0.2789, 0.6113, 0.651], ["O", 0.4084, 0.6239, 0.9121], ["O", 0.9777, 0.5155, 0.6482], ["Ti", 0.1043, 0.6419, 0.7849], ["O", 0.6662, 0.2187, 0.947], ["O", 0.8074, 0.6437, 0.8483], ["Ti", 0.6552, 0.1522, 0.6733], ["O", 0.672, 0.4805, 0.7946], ["O", 0.6269, 0.5612, 0.9055], ["O", 0.6868, 0.5315, 0.6937]]}, "structure_after_r2scan": {"lattice_angstrom": [[9.567, 5.524, 0.0], [-9.567, 5.524, 0.0], [0.0, 0.0, 46.055]], "sites_fractional": [["Ga", 0.9962, 0.4994, 0.6085], ["Ga", 0.1673, 0.8308, 0.611], ["Ga", 0.9979, 0.0005, 0.6086], ["Ga", 0.1682, 0.3329, 0.6067], ["Ga", 0.3261, 0.6608, 0.6104], ["Ga", 0.3316, 0.1627, 0.6086], ["Ga", 0.4986, 0.501, 0.6086], ["Ga", 0.6661, 0.8314, 0.6095], ["Ga", 0.502, 0.0006, 0.6089], ["Ga", 0.666, 0.3319, 0.6085], ["Ga", 0.8318, 0.6666, 0.6096], ["Ga", 0.83, 0.1667, 0.6081], ["N", 0.1647, 0.6649, 0.5952], ["N", 0.3325, 0.9956, 0.5955], ["N", 0.1667, 0.1655, 0.5945], ["N", 0.332, 0.5003, 0.5945], ["N", 0.4959, 0.8277, 0.5969], ["N", 0.4984, 0.3329, 0.596], ["N", 0.6661, 0.6655, 0.5949], ["N", 0.8297, 0.999, 0.5949], ["N", 0.6667, 0.1678, 0.5938], ["N", 0.8308, 0.5007, 0.5947], ["N", 0.0011, 0.8337, 0.5967], ["N", 0.0005, 0.3343, 0.5951], ["Ga", 0.1668, 0.6668, 0.5531], ["Ga", 0.333, 0.9988, 0.5532], ["Ga", 0.1668, 0.1663, 0.5524], ["Ga", 0.3334, 0.5008, 0.5525], ["Ga", 0.4993, 0.8322, 0.5536], ["Ga", 0.5, 0.3335, 0.5531], ["Ga", 0.667, 0.6666, 0.5529], ["Ga", 0.8326, 0.9998, 0.5528], ["Ga", 0.6668, 0.167, 0.5523], ["Ga", 0.8329, 0.5003, 0.5527], ["Ga", 0.0005, 0.8332, 0.5535], ["Ga", 0.9999, 0.3338, 0.5527], ["N", 0.0, 0.5, 0.5389], ["N", 0.1667, 0.8333, 0.5389], ["N", 0.0, 0.0, 0.5389], ["N", 0.1667, 0.3333, 0.5389], ["N", 0.3333, 0.6667, 0.5389], ["N", 0.3333, 0.1667, 0.5389], ["N", 0.5, 0.5, 0.5389], ["N", 0.6667, 0.8333, 0.5389], ["N", 0.5, 0.0, 0.5389], ["N", 0.6667, 0.3333, 0.5389], ["N", 0.8333, 0.6667, 0.5389], ["N", 0.8333, 0.1667, 0.5389], ["Ga", 0.0, 0.5, 0.4964], ["Ga", 0.1667, 0.8333, 0.4964], ["Ga", 0.0, 0.0, 0.4964], ["Ga", 0.1667, 0.3333, 0.4964], ["Ga", 0.3333, 0.6667, 0.4964], ["Ga", 0.3333, 0.1667, 0.4964], ["Ga", 0.5, 0.5, 0.4964], ["Ga", 0.6667, 0.8333, 0.4964], ["Ga", 0.5, 0.0, 0.4964], ["Ga", 0.6667, 0.3333, 0.4964], ["Ga", 0.8333, 0.6667, 0.4964], ["Ga", 0.8333, 0.1667, 0.4964], ["N", 0.1667, 0.6667, 0.4825], ["N", 0.3333, 1.0, 0.4825], ["N", 0.1667, 0.1667, 0.4825], ["N", 0.3333, 0.5, 0.4825], ["N", 0.5, 0.8333, 0.4825], ["N", 0.5, 0.3333, 0.4825], ["N", 0.6667, 0.6667, 0.4825], ["N", 0.8333, 1.0, 0.4825], ["N", 0.6667, 0.1667, 0.4825], ["N", 0.8333, 0.5, 0.4825], ["N", 0.0, 0.8333, 0.4825], ["N", 1.0, 0.3333, 0.4825], ["Ga", 0.1667, 0.6667, 0.44], ["Ga", 0.3333, 1.0, 0.44], ["Ga", 0.1667, 0.1667, 0.44], ["Ga", 0.3333, 0.5, 0.44], ["Ga", 0.5, 0.8333, 0.44], ["Ga", 0.5, 0.3333, 0.44], ["Ga", 0.6667, 0.6667, 0.44], ["Ga", 0.8333, 1.0, 0.44], ["Ga", 0.6667, 0.1667, 0.44], ["Ga", 0.8333, 0.5, 0.44], ["Ga", 0.0, 0.8333, 0.44], ["Ga", 1.0, 0.3333, 0.44], ["N", 0.0, 0.5, 0.4261], ["N", 0.1667, 0.8333, 0.4261], ["N", 0.0, 0.0, 0.4261], ["N", 0.1667, 0.3333, 0.4261], ["N", 0.3333, 0.6667, 0.4261], ["N", 0.3333, 0.1667, 0.4261], ["N", 0.5, 0.5, 0.4261], ["N", 0.6667, 0.8333, 0.4261], ["N", 0.5, 0.0, 0.4261], ["N", 0.6667, 0.3333, 0.4261], ["N", 0.8333, 0.6667, 0.4261], ["N", 0.8333, 0.1667, 0.4261], ["Ga", 0.0, 0.5, 0.3836], ["Ga", 0.1667, 0.8333, 0.3836], ["Ga", 0.0, 0.0, 0.3836], ["Ga", 0.1667, 0.3333, 0.3836], ["Ga", 0.3333, 0.6667, 0.3836], ["Ga", 0.3333, 0.1667, 0.3836], ["Ga", 0.5, 0.5, 0.3836], ["Ga", 0.6667, 0.8333, 0.3836], ["Ga", 0.5, 0.0, 0.3836], ["Ga", 0.6667, 0.3333, 0.3836], ["Ga", 0.8333, 0.6667, 0.3836], ["Ga", 0.8333, 0.1667, 0.3836], ["N", 0.1667, 0.6667, 0.3697], ["N", 0.3333, 1.0, 0.3697], ["N", 0.1667, 0.1667, 0.3697], ["N", 0.3333, 0.5, 0.3697], ["N", 0.5, 0.8333, 0.3697], ["N", 0.5, 0.3333, 0.3697], ["N", 0.6667, 0.6667, 0.3697], ["N", 0.8333, 1.0, 0.3697], ["N", 0.6667, 0.1667, 0.3697], ["N", 0.8333, 0.5, 0.3697], ["N", 0.0, 0.8333, 0.3697], ["N", 1.0, 0.3333, 0.3697], ["H", 0.3333, 1.0, 0.3476], ["H", 0.1667, 0.1667, 0.3476], ["H", 0.3333, 0.5, 0.3476], ["H", 0.5, 0.8333, 0.3476], ["H", 0.6667, 0.6667, 0.3476], ["H", 0.6667, 0.1667, 0.3476], ["H", 0.8333, 0.5, 0.3476], ["H", 0.0, 0.8333, 0.3476], ["H", 1.0, 0.3333, 0.3476], ["Ga", 0.0105, 0.5036, 0.9984], ["Ga", 0.1672, 0.8382, 0.0015], ["Ga", 0.9966, 0.9954, 0.0], ["Ga", 0.189, 0.3385, 0.9989], ["Ga", 0.3384, 0.6778, 0.002], ["Ga", 0.34, 0.1853, 0.9957], ["Ga", 0.4848, 0.4879, 0.9993], ["Ga", 0.6645, 0.8271, 0.0012], ["Ga", 0.4967, 0.0102, 0.0041], ["Ga", 0.6679, 0.3463, 0.9997], ["Ga", 0.8347, 0.6678, 0.0017], ["Ga", 0.8339, 0.1596, 0.9981], ["N", 0.1683, 0.6699, 0.0151], ["N", 0.3309, 0.0063, 0.0146], ["N", 0.1637, 0.1606, 0.0132], ["N", 0.3359, 0.5142, 0.0158], ["N", 0.5054, 0.8451, 0.0142], ["N", 0.5043, 0.336, 0.0156], ["N", 0.6611, 0.6573, 0.0139], ["N", 0.8303, 0.9949, 0.0143], ["N", 0.6716, 0.1753, 0.0117], ["N", 0.8413, 0.5006, 0.0128], ["N", 0.9996, 0.8332, 0.015], ["N", 0.0068, 0.3307, 0.01], ["Ga", 0.1666, 0.6669, 0.0566], ["Ga", 0.3319, 0.0013, 0.0564], ["Ga", 0.1669, 0.1654, 0.0555], ["Ga", 0.3339, 0.5016, 0.057], ["Ga", 0.5006, 0.8343, 0.0569], ["Ga", 0.4997, 0.333, 0.0567], ["Ga", 0.665, 0.664, 0.0561], ["Ga", 0.8334, 0.9993, 0.0563], ["Ga", 0.6683, 0.1689, 0.0559], ["Ga", 0.8346, 0.4998, 0.0559], ["Ga", 0.0003, 0.8339, 0.0567], ["Ga", 0.002, 0.3332, 0.0546], ["N", 0.0, 0.5, 0.0703], ["N", 0.1667, 0.8333, 0.0703], ["N", 0.0, 0.0, 0.0703], ["N", 0.1667, 0.3333, 0.0703], ["N", 0.3333, 0.6667, 0.0703], ["N", 0.3333, 0.1667, 0.0703], ["N", 0.5, 0.5, 0.0703], ["N", 0.6667, 0.8333, 0.0703], ["N", 0.5, 0.0, 0.0703], ["N", 0.6667, 0.3333, 0.0703], ["N", 0.8333, 0.6667, 0.0703], ["N", 0.8333, 0.1667, 0.0703], ["Ga", 0.0, 0.5, 0.1128], ["Ga", 0.1667, 0.8333, 0.1128], ["Ga", 0.0, 0.0, 0.1128], ["Ga", 0.1667, 0.3333, 0.1128], ["Ga", 0.3333, 0.6667, 0.1128], ["Ga", 0.3333, 0.1667, 0.1128], ["Ga", 0.5, 0.5, 0.1128], ["Ga", 0.6667, 0.8333, 0.1128], ["Ga", 0.5, 0.0, 0.1128], ["Ga", 0.6667, 0.3333, 0.1128], ["Ga", 0.8333, 0.6667, 0.1128], ["Ga", 0.8333, 0.1667, 0.1128], ["N", 0.1667, 0.6667, 0.1267], ["N", 0.3333, 1.0, 0.1267], ["N", 0.1667, 0.1667, 0.1267], ["N", 0.3333, 0.5, 0.1267], ["N", 0.5, 0.8333, 0.1267], ["N", 0.5, 0.3333, 0.1267], ["N", 0.6667, 0.6667, 0.1267], ["N", 0.8333, 1.0, 0.1267], ["N", 0.6667, 0.1667, 0.1267], ["N", 0.8333, 0.5, 0.1267], ["N", 0.0, 0.8333, 0.1267], ["N", 1.0, 0.3333, 0.1267], ["Ga", 0.1667, 0.6667, 0.1692], ["Ga", 0.3333, 1.0, 0.1692], ["Ga", 0.1667, 0.1667, 0.1692], ["Ga", 0.3333, 0.5, 0.1692], ["Ga", 0.5, 0.8333, 0.1692], ["Ga", 0.5, 0.3333, 0.1692], ["Ga", 0.6667, 0.6667, 0.1692], ["Ga", 0.8333, 1.0, 0.1692], ["Ga", 0.6667, 0.1667, 0.1692], ["Ga", 0.8333, 0.5, 0.1692], ["Ga", 0.0, 0.8333, 0.1692], ["Ga", 1.0, 0.3333, 0.1692], ["N", 0.0, 0.5, 0.1831], ["N", 0.1667, 0.8333, 0.1831], ["N", 0.0, 0.0, 0.1831], ["N", 0.1667, 0.3333, 0.1831], ["N", 0.3333, 0.6667, 0.1831], ["N", 0.3333, 0.1667, 0.1831], ["N", 0.5, 0.5, 0.1831], ["N", 0.6667, 0.8333, 0.1831], ["N", 0.5, 0.0, 0.1831], ["N", 0.6667, 0.3333, 0.1831], ["N", 0.8333, 0.6667, 0.1831], ["N", 0.8333, 0.1667, 0.1831], ["Ga", 0.0, 0.5, 0.2256], ["Ga", 0.1667, 0.8333, 0.2256], ["Ga", 0.0, 0.0, 0.2256], ["Ga", 0.1667, 0.3333, 0.2256], ["Ga", 0.3333, 0.6667, 0.2256], ["Ga", 0.3333, 0.1667, 0.2256], ["Ga", 0.5, 0.5, 0.2256], ["Ga", 0.6667, 0.8333, 0.2256], ["Ga", 0.5, 0.0, 0.2256], ["Ga", 0.6667, 0.3333, 0.2256], ["Ga", 0.8333, 0.6667, 0.2256], ["Ga", 0.8333, 0.1667, 0.2256], ["N", 0.1667, 0.6667, 0.2395], ["N", 0.3333, 1.0, 0.2395], ["N", 0.1667, 0.1667, 0.2395], ["N", 0.3333, 0.5, 0.2395], ["N", 0.5, 0.8333, 0.2395], ["N", 0.5, 0.3333, 0.2395], ["N", 0.6667, 0.6667, 0.2395], ["N", 0.8333, 1.0, 0.2395], ["N", 0.6667, 0.1667, 0.2395], ["N", 0.8333, 0.5, 0.2395], ["N", 0.0, 0.8333, 0.2395], ["N", 1.0, 0.3333, 0.2395], ["H", 0.3333, 1.0, 0.2616], ["H", 0.1667, 0.1667, 0.2616], ["H", 0.3333, 0.5, 0.2616], ["H", 0.5, 0.8333, 0.2616], ["H", 0.6667, 0.6667, 0.2616], ["H", 0.6667, 0.1667, 0.2616], ["H", 0.8333, 0.5, 0.2616], ["H", 0.0, 0.8333, 0.2616], ["H", 1.0, 0.3333, 0.2616], ["O", 0.6318, 0.4141, 0.9589], ["Ti", 0.8455, 0.6824, 0.7657], ["Ti", 0.8167, 0.4936, 0.6703], ["O", 0.9652, 0.6825, 0.796], ["Ti", 0.028, 0.5072, 0.9098], ["O", 0.6872, 0.8168, 0.6488], ["Ti", 0.8892, 0.9205, 0.9266], ["O", 0.7107, 0.0519, 0.6966], ["O", 0.8408, 0.2181, 0.7413], ["O", 0.7255, 0.9479, 0.7539], ["O", 0.9296, 0.2047, 0.8593], ["O", 0.8165, 0.6541, 0.65], ["O", 0.9695, 0.9637, 0.9607], ["Si", 0.3651, 0.965, 0.7734], ["Ti", 0.9, 0.998, 0.7873], ["O", 0.0366, 0.3453, 0.9087], ["O", 0.5098, 0.0039, 0.7573], ["O", 0.6683, 0.6473, 0.7483], ["Si", 0.4527, 0.2634, 0.8778], ["O", 0.6665, 0.2548, 0.7781], ["O", 0.5631, 0.655, 0.8616], ["Ti", 0.942, 0.44, 0.7206], ["O", 0.1801, 0.8256, 0.9624], ["Si", 0.7018, 0.1005, 0.9361], ["O", 0.701, 0.8412, 0.9097], ["O", 0.1741, 0.329, 0.6484], ["O", 0.9884, 0.8, 0.7436], ["O", 0.8524, 0.191, 0.6481], ["O", 0.0946, 0.8205, 0.845], ["Ti", 0.7281, 0.4661, 0.8329], ["O", 0.9949, 0.0307, 0.6476], ["O", 0.028, 0.0116, 0.8118], ["Ti", 0.1638, 0.7057, 0.8527], ["O", 0.3751, 0.1066, 0.865], ["O", 0.8583, 0.8822, 0.8548], ["O", 0.1864, 0.0352, 0.7051], ["O", 0.3227, 0.1375, 0.6476], ["O", 0.0863, 0.4593, 0.7003], ["O", 0.2767, 0.0375, 0.7615], ["Si", 0.1971, 0.7003, 0.95], ["O", 0.8471, 0.6727, 0.9624], ["O", 0.4042, 0.3337, 0.6919], ["Si", 0.5458, 0.2577, 0.9435], ["O", 0.506, 0.1408, 0.6942], ["O", 0.4371, 0.6949, 0.7461], ["O", 0.8206, 0.5008, 0.751], ["O", 0.3621, 0.3413, 0.8796], ["O", 0.0416, 0.5481, 0.8713], ["O", 0.7942, 0.3424, 0.6959], ["Ti", 0.3532, 0.1505, 0.6849], ["O", 0.3491, 0.829, 0.8602], ["Ti", 0.1368, 0.6541, 0.673], ["Ti", 0.3237, 0.4835, 0.6684], ["Ti", 0.6997, 0.1155, 0.7662], ["O", 0.5531, 0.0315, 0.6467], ["Ti", 0.001, 0.1797, 0.6628], ["O", 0.4218, 0.149, 0.9639], ["O", 0.5605, 0.6628, 0.699], ["O", 0.7998, 0.8681, 0.7063], ["O", 0.8271, 0.3743, 0.8299], ["O", 0.9702, 0.6021, 0.698], ["O", 0.8569, 0.4877, 0.9167], ["O", 0.5098, 0.2596, 0.9099], ["Ti", 0.7737, 0.578, 0.931], ["O", 0.0058, 0.1671, 0.7011], ["O", 0.2536, 0.7986, 0.7692], ["O", 0.584, 0.357, 0.8557], ["Ti", 0.6164, 0.7664, 0.7348], ["Ti", 0.4357, 0.0036, 0.8459], ["O", 0.2635, 0.7249, 0.7045], ["Ti", 0.8019, 0.1998, 0.8347], ["Si", 0.9367, 0.1924, 0.8947], ["Ti", 0.4626, 0.5293, 0.8894], ["O", 0.0035, 0.0577, 0.7536], ["O", 0.811, 0.1101, 0.7997], ["Ti", 0.9461, 0.8271, 0.8289], ["O", 0.5435, 0.3681, 0.7444], ["O", 0.6272, 0.0886, 0.847], ["Ti", 0.1199, 0.9889, 0.7405], ["O", 0.6869, 0.3333, 0.6484], ["O", 0.3444, 0.7112, 0.9615], ["O", 0.553, 0.9552, 0.9346], ["O", 0.4736, 0.5171, 0.6479], ["O", 0.0657, 0.5424, 0.9591], ["O", 0.8205, 0.8045, 0.7928], ["O", 0.8067, 0.0972, 0.96], ["Ti", 0.841, 0.0553, 0.7192], ["O", 0.0942, 0.5284, 0.7537], ["O", 0.7761, 0.1387, 0.9047], ["Ti", 0.7254, 0.7335, 0.6763], ["Ti", 0.5323, 0.4752, 0.7144], ["O", 0.9798, 0.0786, 0.9048], ["Ti", 0.7394, 0.739, 0.8779], ["Ti", 0.2613, 0.5983, 0.7282], ["O", 0.3214, 0.4875, 0.7089], ["Ti", 0.5267, 0.7771, 0.9342], ["O", 0.1681, 0.6247, 0.8179], ["O", 0.8793, 0.7624, 0.9085], ["O", 0.6151, 0.7577, 0.9638], ["O", 0.1719, 0.7977, 0.6505], ["O", 0.3359, 0.354, 0.9742], ["O", 0.394, 0.9972, 0.8078], ["Si", 0.668, 0.3926, 0.7664], ["O", 0.1842, 0.6854, 0.9152], ["O", 0.2791, 0.6114, 0.6508], ["O", 0.4064, 0.6191, 0.9129], ["O", 0.9788, 0.5169, 0.6481], ["Ti", 0.1066, 0.6476, 0.7842], ["O", 0.6706, 0.221, 0.9462], ["O", 0.8072, 0.6391, 0.8486], ["Ti", 0.6542, 0.1561, 0.6733], ["O", 0.676, 0.4848, 0.7951], ["O", 0.6247, 0.5575, 0.9059], ["O", 0.6903, 0.533, 0.694]]}, "definitions": "The barrier for holes is the channel's valence edge less the insulator's, and that for electrons is the insulator's conduction edge less the channel's. By our own rule, the glass's valence edge passes over one filled level for every 20 anions, which in oxides usually puts it 0.2 to 0.7 eV under the highest, and with nitrogen can put it further. Its conduction edge passes over up to as many empty levels that are spread over fewer than ten atoms.", "notes_on_the_results": {"known_limit": "Against 12 measured cases on GaN and SiC, ten of this method's conduction edges were within about 0.8 eV, as often high as low. MgO's was about 3 eV too low, and that of an oxide of Al and Ti 1.5 eV too high. So a change in the barrier for electrons between insulators was no better than predicting none. "}, "run_times": ["r²SCAN and HSE06 on the channel's crystal (4 atoms): 11 s on 16 vCPUs (Intel Xeon).", "melt, quench and vibrations of the glass with PET-MAD, 6 runs (105 atoms): 2,420 to 3,205 s each on 4 vCPUs (AMD EPYC).", "r²SCAN relaxation of the glass in the DFT code, 6 runs (105 atoms): 201 to 1,240 s each on 16 vCPUs (AMD EPYC, Intel Xeon).", "levels of the glass in the DFT code, once with HSE06 and twice with dielectric-dependent PBE0, 6 runs (105 atoms): 332 to 901 s each on 16 vCPUs (AMD EPYC, Intel Xeon).", "melt and quench of the insulator on the channel with PET-MAD, 10 runs (282 atoms): 708 to 1,618 s each on 16 vCPUs (AMD EPYC, Intel Xeon).", "r²SCAN relaxation of the stack in the DFT code, 10 runs (372 atoms): 332 to 1,210 s each on 16 vCPUs (AMD EPYC, Intel Xeon)."]}